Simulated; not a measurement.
{"formula": "YCuO2", "space_group": "R-3m", "property": "point defect", "of": {"defect": "Dy on Y's site"}, "method": {"name": "HSE06 supercell at one k-point, with the atoms held where r²SCAN left them after a search in PBEsol, and corrected for its size, with the 4f electrons of Dy held in the core, as many as Dy³⁺ has", "program": "VASP 6.6.1, with our DFT code for the band gap and the permittivities, and pydefect 0.10.1 for the correction", "known_error": "This sort of defect wasn't checked systematically, but donors' levels deeper than 0.1 eV were 0.3 eV from measured ones on average, and anion vacancies' 0.5 eV; any level at which the 4f shell of Dy gains or loses an electron is missing, and so is any charge that needs one."}, "notes": ["Charges from +2 to −2 were calculated, in a supercell of 64 atoms whose images lie 9.9 Å apart. There, at one mean-value k-point, away from Γ, VASP relaxed 13 defect structures with PBEsol, and then, with r²SCAN, the best at each charge that the defect held. A relaxation stops, often at its first step in the second functional, once it is predicted to gain under 4 meV more in the first or 8 meV in the second, and that gain is counted. One that runs out of steps may have up to 50 meV left. The size correction (after Kumagai and Oba) uses a static permittivity of 7.7 to 11.7 by axis.", "The 4f electrons of Dy are held in the core, so any band edge, level or trapping that they would bring is left out.", "An electron that might trap itself beside it wasn't sought. Only the nearest neighbours are listed, so longer bonds may be left out.", "The remaining notes are on the crystal's structure and ground state.", "r²SCAN binds monovalent Cu in oxides too weakly against divalent Cu and the metal, by about 0.1 eV for each Cu atom in our test against measurement. So it makes Cu₂O unstable against CuO and Cu, though the real one is stable.", "r²SCAN puts Cu's and Ag's filled d levels too high, so such a compound's gap is typically 0.8 to 1.5 eV too narrow, and can close."], "caution": "Some of these results are doubtful; see the notes after them.", "values": {"host_band_gap_eV": 3.92, "stable_charges": [0, -2], "further_charges_may_be_stable": true, "transition_levels": [{"charges": "0/-2", "above_valence_band_eV": 3.54, "below_conduction_band_eV": 0.38}]}, "structure": {"cell": {"a": 3.533, "c": 17}, "sites": [["Y", "3a", 0, 0, 0], ["Cu", "3b", 0, 0, 0.5], ["O", "6c", 0, 0, 0.3936]], "relaxed_in": "r²SCAN", "starting_structure": "a calculated one from the Materials Project"}, "ground_state": {"method": "r²SCAN", "program": "our DFT code", "energy_above_hull_meV_per_atom": 21, "magnetic_order": "none"}, "notes_on_the_results": {"notes": ["VASP then ran HSE06 on four of the defect's structures and on the perfect cell, with the atoms held. Those are the states that were stable in r²SCAN or might become so, and the hybrid hasn't tested any other charge. The valence-band top is the perfect cell's highest level, moved by r²SCAN's step from its k-point to the true top, and the gap of 3.9 eV is HSE06's by our DFT code.", "The study in r²SCAN has these doubts. A hole traps itself beside it by 0.18 eV, and in the perfect crystal by 0.17 eV, so the defect hardly binds it, and the energy and levels at a charge of +1 aren't counted. The hybrid ran only on its structures, so a level beside a charge of +1 isn't settled here either.", "As the Fermi level rises through the gap, the defect's charge goes from 0 to −2. (0/−2) lies 3.54 eV above the valence-band top and 0.38 eV below the conduction-band bottom. It takes more than one electron at once (negative U), and there the charge −1 lies 0.31 eV higher. No positive state was found to be stable in the gap (though the crossing (+1/0) lies only 0.08 eV inside the valence band).", "Counting from the valence-band top, the study from r²SCAN's energies, in the same gap, has (+1/0) at 0.18 eV; (0/−2) at 3.34 eV. That study's energy at a charge of +1 isn't plain r²SCAN's, whose self-interaction tends to spread a carrier. The trapped hole's energy is taken from its orbital, as calculated in the same structure without that carrier. Not all of that study's levels are settled.", "At a charge of 0, it has 6 O at 2.28 Å, where Y had 6 O at 2.28 Å. At a charge of −2, it has 6 O at 2.31 to 2.36 Å, where Y had 6 O at 2.28 Å, and lies 0.3 Å off the site.", "In the study in r²SCAN, the last electron at a charge of −2 is bound hardly more deeply, if at all, than one that traps itself in the perfect crystal, which gains perhaps 0.69 eV with its self-interaction avoided. So it may belong or pass to the host, and that charge may not be stable. HSE06 often makes so wide a gap too narrow, by a few tenths of an eV or, in the widest, by over 2 eV, so levels may lie further from one edge or both than is given, and one just inside the true gap may be missed.", "Another form of this crystal is 1 meV per atom lower, so this one may be unstable to a distortion that this supercell can't hold."]}, "run_times": {"this_property": ["Our DFT code, r²SCAN single point (4 atoms, 196 k-points): 4 s on 4 vCPUs (AMD EPYC).", "Our DFT code, HSE06 single point with band energies, 2 runs (4 atoms, 196 k-points): 15 s (bands at 1 k-point) and 17 s (bands at 3 k-points) on 16 vCPUs (AMD EPYC).", "Our DFT code, r²SCAN single point with band energies (4 atoms, 320 k-points, bands at 4 k-points): 4 s on 4 vCPUs (AMD EPYC).", "Our DFT code, r²SCAN DFPT Γ-point phonons, permittivity and Born charges with their ground state (4 atoms, 256 k-points, further k-points of its own for the field's response): 19 s on 4 vCPUs (AMD EPYC).", "pydefect, finite-size charge corrections, 20 runs: 2 to 6 s each on 4 vCPUs (AMD EPYC), summing to 67 s.", "Its runs, timed or not, include those on the perfect crystal, and the semilocal search for the defect's structures."]}}